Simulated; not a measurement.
{"step": "Ti(N(CH3)2)2Cl2* → Ti(N(CH3)2)Cl2* + N(CH3)2*", "covered_by": "Ti*, 24 in the cell, or 17.6 a nm²", "face": "C54-TiSi₂(111)", "about": "Part of a network of reactions for the thermal atomic layer deposition of TiSi2 on itself. The slab was cut from the crystal at rev-vdW-DF2's lattice (a = 4.805, b = 8.267, c = 8.541 Å), and is 6.9 Å thick, with its lowest 42% of atoms held and Si outermost. In rev-vdW-DF2 it had the lowest surface energy of 26 endings of 9 low-index faces that aren't polar, each in its smallest cell, at chemical potentials midway between those of the film's equilibria with its two neighbouring solids. In rev-vdW-DF2's tests of this slab with Cl, CO and an adatom, a finer k-mesh than the energies' moved an energy of adsorption by up to 0.01 eV (1.1%), a wider cell (where the site was the same) by 0.006 eV (0.5%), and more held layers by 0.04 eV (3.5%), where the percentages are of those energies' mean size. The film is taken to be this form of the crystal, though it may grow in another, or be amorphous.", "method": "Plane-wave PAW DFT in our DFT code. rev-vdW-DF2 made the structures and vibrations, from starts that learned potentials proposed, and r²SCAN+rVV10, optB88-vdW and RPBE are single points on those structures. optB88-vdW is close kin to rev-vdW-DF2, so their agreement shows little. RPBE has no dispersion, so it binds large fragments too weakly, to the slab and to each other. A star marks what is adsorbed. Energies are electronic, with no zero-point energy unless they say so. PET-MAD ran with D3 dispersion. The slab is Ti24Si48, with its lowest 30 atoms held, in a cell of 1.36 nm² by 27.5 Å, with a dipole correction. Its k-mesh is 2×2 shifted for structures and 3×3 for energies, which are extrapolated from a Gaussian smearing of 0.2 eV. Each energy had a search for lower electronic states. rev-vdW-DF2's also tested for a magnet, and the other methods have spin only where it found one. In a bond or a structure the slab's atoms are marked (s) and the layer's (l), and z is from the slab's highest atom under the layer alone. Atoms count as bonded within 1.22 times the sum of their covalent radii plus 0.1 Å, and hollows of different stacking aren't told apart. Wavenumbers are with the slab held still, so by the reduced mass the stretch of a bond to one of its atoms is too low, by up to about half where that atom is much the lighter. The layer is held still too, so the stretch of a heavy atom's bond to one of its light atoms can be several times too low. The layer serves as the surface. Its atoms stay near their places in the lowest arrangement found in which all touch the slab, and none of the slab's moves by over about 1.8 Å. Each energy is taken against that layer alone. Whatever the equation names is added to the whole layer. Whether such a layer would form, or last at a process's temperature, isn't tested here. Each reactant and product is at its lowest found, in a cell of its own with the whole layer.", "the_layer_alone_in_rev-vdW-DF2": {"copies_by_their_bonds": {"Ti to 2 Si": 6, "Ti to 1 Si": 6, "Ti to 4 Si and 2 Ti": 6, "Ti to 3 Si and 1 Ti": 6}, "contacts_of_bonding_length_between_copies": {"Ti–Ti": 78}, "it_rebuilds_the_face": "It moves atoms of the slab by up to about 0.9 Å."}, "search": "The learned potential PET-MAD began 18 scans and 40 guesses with the bonds half made, and refined the lowest. DFT tried 1 of its lowest paths, and a lower one may exist. Moves between sites are taken to be faster than the step.", "known_errors": ["Against 15 barriers of small molecules on Ru, Rh, Ir and NiAl, derived from measurements (three are those of functionals that match molecular beams, one of them RPBE), the mean absolute error was 0.41 eV (46% of the mean size) in rev-vdW-DF2, 0.50 (55%) in r²SCAN+rVV10, 0.35 (39%) in optB88-vdW and 0.16 (18%) in RPBE. On average rev-vdW-DF2 put the 7 from the gas 0.56 eV (77%) too low, the 5 splittings on the surface 0.29 eV (31%) too low and the 3 recombinations 0.28 eV (22%) too high. In rev-vdW-DF2, 29 differences between them of over 0.2 eV (0.87 on average) were 58% off, and 86% had the right sign. So rev-vdW-DF2 missed our pass mark (0.2 eV and 25%, with differences under 50% off and 85% right in sign). RPBE met it. Trends between faces are barely tested. No measured case had a halogen, a precursor or a large ligand, or was on Mo or a silicide.", "In all 26 whole reactions that were checked against tabulated enthalpies (of metal halides, carbonyls and RuO₄), all four methods put the way from the gaseous precursor to the film too far uphill, by a mean 1.6 to 1.9 eV a molecule (47% to 57% of the mean size). Their spread doesn't show this error, and how it's shared among the steps is unknown.", "That check is of clean faces. Among spectators only two values were checked, water's binding among O on Ru and CO's barrier to burning among O on Rh (with 0.44 of a layer, against the measured 0.5), and the mean absolute error was 0.18 eV (20% of the mean size) in rev-vdW-DF2, 0.33 (37%) in r²SCAN+rVV10, 0.18 (21%) in optB88-vdW and 0.27 (30%) in RPBE. These are too few for a pass.", "A lower arrangement may exist. A fragment that is no step's reactant has seldom had such a start.", "Of 161 random states and tops on covered faces, a search twice as long from another seed found one lower by over 0.1 eV for 29 (18%), by 1.12 eV at most, and only a higher one for 25. It found one for 1 of the 2 that had none.", "In 14 random cases with no spin in the narrower cells, VASP's r²SCAN+rVV10 gave the saddles' heights over their two ends within 0.008 eV of this program's on average (1.0% of their mean size), and 0.04 eV at worst."], "outcome": "The top is a saddle that was converged on DFT's forces, with a negative curvature along its mode. DFT relaxations from its two sides gave the structures before and after it. Those could stop at 0.05 eV/Å, so either may be a shelf and no true minimum.", "top_above_the_reactants_eV": {"covered": {"rev-vdW-DF2": 0.23, "r²SCAN+rVV10": 0.27, "optB88-vdW": 0.26, "RPBE": 0.09, "range": "0.18 eV, 85% of their mean size (0.04 eV without RPBE)"}, "clean": {"rev-vdW-DF2": 0.32, "r²SCAN+rVV10": 0.32, "optB88-vdW": 0.33, "RPBE": 0.22}}, "top_above_the_free_molecule_eV": {"covered": {"rev-vdW-DF2": -4.39, "r²SCAN+rVV10": -4.54, "optB88-vdW": -4.43, "RPBE": -2.18, "range": "2.36 eV, 61% of their mean size (0.15 eV without RPBE)", "signs": "agree"}, "clean": {"rev-vdW-DF2": -1.42, "r²SCAN+rVV10": -1.52, "optB88-vdW": -1.49, "RPBE": 0.39}}, "rise_of_the_top_from_the_clean_face_eV": {"rev-vdW-DF2": -2.97, "r²SCAN+rVV10": -3.02, "optB88-vdW": -2.93, "RPBE": -2.57, "range": "0.45 eV, 16% of their mean size (0.09 eV without RPBE)", "signs": "agree"}, "rates": {"about": "By transition-state theory, at kT/h over the highest in free energy of the top and the two sides, with no tunnelling, diffusion or count of equivalent paths. Where two fragments meet, a constant is per site, and is to be multiplied by both coverages. The adsorbate's atoms vibrate harmonically on a rigid slab, with imaginary modes and those under 50 cm⁻¹ raised to that, which understates the entropy of what is loosely bound. They leave out the layer's own vibrations and the entropy of its arrangements. The products apart have no energy here, so no rise to them is counted.", "°C": [200, 300, 400], "forward": {"rev-vdW-DF2_zero_point_change_to_the_top_eV": -0.04, "rev-vdW-DF2_prefactor_over_the_top_at_300_°C_per_s": "1.1e+13", "log10_rate_constant_per_s": {"rev-vdW-DF2": [11.0, 11.4, 11.6], "r²SCAN+rVV10": [10.6, 11.0, 11.4], "optB88-vdW": [10.6, 11.1, 11.4], "RPBE": [12.4, 12.6, 12.7], "range": [1.8, 1.6, 1.3], "range_without_RPBE": [0.4, 0.4, 0.2]}}, "from_the_gas": {"about": "Of an ideal gas that is trapped at every collision, and then either leaves or takes this step, on 15 sites a nm².", "collisions_per_site_and_s_at_10_Pa": [5600.0, 5100.0, 4700.0], "log10_chance_per_collision": {"rev-vdW-DF2": [0.0, 0.0, 0.0], "r²SCAN+rVV10": [0.0, 0.0, 0.0], "optB88-vdW": [0.0, 0.0, 0.0], "RPBE": [0.0, 0.0, 0.0], "range": [0.0, 0.0, 0.0], "range_without_RPBE": [0.0, 0.0, 0.0]}}}, "in_rev-vdW-DF2": {"apart": {"Ti(N(CH3)2)2Cl2*": "Ti to 5 Ti; N to 1 Ti (×2); C to 1 Ti (×2); H to 1 Ti (×2); Cl to 2 Ti (×2)"}, "along_the_path": {"before": {"eV_against_the_top_on_the_structures_mesh": -0.12, "parting_Ti1–N6_Å": 2.26, "bonded": "Ti to 6 Ti; H to 1 Ti; N to 1 Ti (×2); Cl to 2 Ti (×2)"}, "top": {"eV_against_the_top_on_the_structures_mesh": 0.0, "parting_Ti1–N6_Å": 2.93, "bonded": "Ti to 6 Ti; C to 1 Ti; H to 1 Ti; N to 1 Ti (×2); Cl to 2 Ti (×2)"}, "after": {"eV_against_the_top_on_the_structures_mesh": -0.12, "parting_Ti1–N6_Å": 3.9, "bonded": "Ti to 6 Ti; C to 1 Ti; N to 1 Ti (×2); Cl to 2 Ti (×2)"}}, "at_the_top": {"bonds_to_the_slab_Å": {"Ti1–Ti(l)": [2.79, 2.9, 2.93, 2.97, 3.05, 3.3], "C2–Ti(l)": [2.61], "H4–Ti(l)": [2.14], "N6–Ti(l)": [2.06], "N15–Ti(l)": [2.09], "Cl20–Ti(l)": [2.42, 2.5], "Cl21–Ti(l)": [2.48, 2.62]}, "own_bonds_Å": {"C2–N6": 1.44, "N6–C7": 1.47, "Ti1–N15": 2.23, "C11–N15": 1.48, "N15–C16": 1.48, "Ti1–Cl20": 2.49, "Ti1–Cl21": 2.48}, "bader_charge_e": -1.93, "bader_charges_e": {"Ti1": 0.96, "C2": 0.25, "N6": -1.14, "C7": 0.32, "C11": 0.3, "N15": -1.18, "C16": 0.28, "Cl20": -0.75, "Cl21": -0.77}, "work_function_eV": {"the_layer_alone": 3.52, "with_it": 3.31}, "moment_of_the_cell_μB": {"the_layer_alone": 4.54, "with_it": 0.76}, "wavenumbers_cm-1": "70i 70 80 82 97 109 121 133 141 154 174 186 193 203 214 224 231 240 254 270 274 295 303 357 377 501 508 875 901 1001 1013 1050 1059 1080 1093 1110 1112 1163 1190 1301 1378 1390 1401 1402 1416 1433 1434 1436 1448 1451 1464 2494 2570 2860 2863 2872 2896 2906 2909 2916 2975 2989 3031", "structure_Å": "Ti1 0.00 0.00 3.40; C2 3.11 -1.91 4.22; H3 3.57 -1.65 5.19; H4 3.27 -0.99 3.57; H5 3.74 -2.75 3.80; N6 1.71 -2.21 4.30; C7 1.38 -2.64 5.67; H8 1.96 -3.54 5.95; H9 1.63 -1.85 6.41; H10 0.32 -2.88 5.76; C11 -1.25 2.31 5.17; H12 -0.68 2.10 6.09; H13 -2.15 2.89 5.46; H14 -0.65 2.95 4.51; N15 -1.64 1.07 4.47; C16 -2.59 0.36 5.34; H17 -3.14 -0.42 4.78; H18 -2.09 -0.13 6.20; H19 -3.34 1.06 5.75; Cl20 -1.27 -2.07 3.96; Cl21 1.72 1.63 4.15; Ti(l) 0.84 2.06 1.71; Ti(l) -2.12 -1.88 1.71; Ti(l) -2.51 1.19 2.58; Ti(l) 0.71 -2.73 2.58; Ti(l) -1.04 0.41 0.56; Ti(l) 1.71 -0.52 1.03; Ti(l) 3.81 -1.87 1.70; Ti(l) 3.43 1.13 2.42"}}, "doubts": ["Some of these results are doubtful; see the notes after them."], "notes_on_the_results": {"doubts": ["Ti(N(CH3)2)2Cl2* had the program's warning on its electronic state: changed order.", "In rev-vdW-DF2 1 of 5 starts of Ti(N(CH3)2)2Cl2* didn't stay as they were. The lowest of those became Ti(N(CH3)2)2Cl* + Cl*, 0.04 eV above the given state, which may be short-lived.", "On PET-MAD 53 of 112 starts of Ti(N(CH3)2)2Cl2* broke up, so it may split as it lands. Its state is only the lowest that stayed whole.", "The top had the program's warning on its electronic state: changed order."]}, "run_times": ["a search for a fragment's layers with the learned potential PET-MAD (104 atoms): 3,936 s on 16 vCPUs (AMD EPYC).", "anneals by molecular dynamics, and relaxations with a learned potential, and not DFT (96 atoms): 111 s on one shared H100.", "relaxations with a learned potential, and not DFT (96 atoms): 1 s on one shared H100.", "rev-vdW-DF2 relaxation of a slab in our DFT code, 5 runs (96 atoms): 197 to 412 s each on 16 vCPUs (AMD EPYC).", "rev-vdW-DF2 single point on a slab in our DFT code, with a search for lower electronic states, 3 runs (96 atoms): 186 to 1,286 s each on 16 vCPUs (AMD EPYC).", "a search for a fragment's poses with the learned potential PET-MAD (117 atoms): 2,937 s on 16 vCPUs (Intel Xeon).", "a search for a step's saddles with the learned potential PET-MAD (117 atoms): 1,460 s on 16 vCPUs (Intel Xeon).", "rev-vdW-DF2 search for a saddle and its ends in our DFT code, with the learned potential PET-MAD choosing the steps (117 atoms): 1,898 s on 16 vCPUs (Intel Xeon).", "r²SCAN+rVV10 single point on a slab in our DFT code, with a search for lower electronic states (96 atoms): 538 s on 16 vCPUs (AMD EPYC).", "optB88-vdW single point on a slab in our DFT code, with a search for lower electronic states (96 atoms): 367 s on 16 vCPUs (AMD EPYC).", "RPBE single point on a slab in our DFT code, with a search for lower electronic states (96 atoms): 251 s on 16 vCPUs (AMD EPYC).", "rev-vdW-DF2 single point on a slab in our DFT code, with a search for lower electronic states (117 atoms): 687 s on 32 vCPUs (AMD EPYC).", "r²SCAN+rVV10 single point on a slab in our DFT code, with a search for lower electronic states (117 atoms): 2,119 s on 32 vCPUs (Intel Xeon).", "optB88-vdW single point on a slab in our DFT code, with a search for lower electronic states (117 atoms): 387 s on 32 vCPUs (AMD EPYC).", "RPBE single point on a slab in our DFT code, with a search for lower electronic states (117 atoms): 225 s on 32 vCPUs (AMD EPYC).", "rev-vdW-DF2 force constants of an adsorbate by finite differences in our DFT code, 4 runs (117 atoms): 976 to 2,435 s each on 16 vCPUs (AMD EPYC, Intel Xeon)."]}